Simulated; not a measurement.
{"formula": "C15H10ClN3O5", "space_group": "P-1", "property": "orbital make-up of the electronic states", "method": {"name": "r²SCAN+rVV10, with Löwdin's projections of the states", "program": "our DFT code", "known_error": "In our tests on 61 crystals, our DFT code and VASP agreed within 0.05 eV on a centre and 1 point on a share nine times in ten, but another choice of orbitals often changes a share by 10 to 60% of itself, and typically moves a centre by 0.1 eV, or by 0.3 for an early metal's d and 0.7 for a metal's p."}, "notes": ["Our DFT code projects the states on free atoms' orbitals, made orthogonal by Löwdin's method, and our own script averages over energy, so counts and shares are approximate.", "A shell's centre is the mean energy of the middle 80% of its filled states, over all its element's atoms, and its marks are the means around their 10% and 90% points. Its count includes its share of the bonds, so a formally empty shell has one too.", "Energies are from the valence-band top, and states are counted down to −12 eV. A shell may have gaps between its marks, so its centre is a mean and needn't be a level. Weight in a distant band can pull a mark far out, and the centre too.", "The shares of the highest filled and the lowest empty state are means over any states that are degenerate with them. Those within 0.3 eV can differ, since a flatter band nearby can outweigh that state.", "The rest of the states lies in shells that aren't named, such as most elements' outer s, or in no orbital, as between the atoms."], "caution": "Some of these results are doubtful; see the notes after them.", "values": {"filled_shells": {"C 2p": {"electrons_per_atom": 2.6, "centre_eV": -5.67, "lower_mark_eV": -9.8, "upper_mark_eV": -1.7}, "H 1s": {"electrons_per_atom": 0.6, "centre_eV": -6.61, "lower_mark_eV": -10.3, "upper_mark_eV": -3.3}, "O 2p": {"electrons_per_atom": 4.4, "centre_eV": -4.65, "lower_mark_eV": -9.2, "upper_mark_eV": -1.6}, "N 2p": {"electrons_per_atom": 2.8, "centre_eV": -6.3, "lower_mark_eV": -10.3, "upper_mark_eV": -1.4}, "Cl 3p": {"electrons_per_atom": 5.0, "centre_eV": -4.11, "lower_mark_eV": -7.5, "upper_mark_eV": -2.1}}, "shares_within_0.3_eV_of_the_valence_band_top_percent": {"C 2p": 55, "O 2p": 35, "H 1s": 5, "N 2p": 2, "the rest": 2}, "shares_within_0.3_eV_of_the_conduction_band_bottom_percent": {"O 2p": 41, "C 2p": 29, "N 2p": 25, "Cl 3p": 2, "the rest": 3}, "shares_of_the_highest_filled_state_percent": {"C 2p": 57, "O 2p": 34, "H 1s": 4, "N 2p": 2, "the rest": 2}, "shares_of_the_lowest_empty_state_percent": {"O 2p": 39, "C 2p": 30, "N 2p": 25, "Cl 3p": 2, "the rest": 3}}, "structure": {"cell": {"a": 4.885, "b": 9.853, "c": 14.453, "alpha": 99.6, "beta": 89.46, "gamma": 87.29}, "sites": [["C", "2i", 0.0407, 0.1867, 0.2031], ["C", "2i", 0.0852, 0.4639, 0.6353], ["C", "2i", 0.0606, 0.1523, 0.291], ["C", "2i", 0.0501, 0.6941, 0.2618], ["C", "2i", 0.1063, 0.9427, 0.679], ["C", "2i", 0.0743, 0.6413, 0.3445], ["C", "2i", 0.1379, 0.3594, 0.805], ["C", "2i", 0.1656, 0.3068, 0.8929], ["C", "2i", 0.1636, 0.8767, 0.8552], ["C", "2i", 0.1943, 0.1213, 0.4331], ["C", "2i", 0.2188, 0.8402, 0.9484], ["C", "2i", 0.2732, 0.5178, 0.7008], ["C", "2i", 0.2973, 0.4658, 0.7844], ["C", "2i", 0.3041, 0.0071, 0.7354], ["C", "2i", 0.3324, 0.9711, 0.8242], ["H", "2i", 0.0634, 0.5036, 0.5704], ["H", "2i", 0.1703, 0.2623, 0.1816], ["H", "2i", 0.1954, 0.1918, 0.0294], ["H", "2i", 0.1701, 0.1861, 0.5015], ["H", "2i", 0.1748, 0.7764, 0.2479], ["H", "2i", 0.3648, 0.31, 0.9266], ["H", "2i", 0.3979, 0.601, 0.6876], ["H", "2i", 0.371, 0.0484, 0.4314], ["H", "2i", 0.4317, 0.0814, 0.7114], ["H", "2i", 0.4842, 0.0185, 0.8717], ["O", "2i", 0.0484, 0.9547, 0.5889], ["O", "2i", 0.2258, 0.2054, 0.3623], ["O", "2i", 0.2923, 0.6532, 0.4867], ["O", "2i", 0.4167, 0.7893, 0.3928], ["O", "2i", 0.4465, 0.8483, 0.984], ["N", "2i", 0.0022, 0.7928, 0.9921], ["N", "2i", 0.0438, 0.7429, 0.0727], ["N", "2i", 0.2741, 0.6985, 0.4128], ["Cl", "2i", 0.5198, 0.5405, 0.8678]], "relaxed_in": "r²SCAN+rVV10", "starting_structure": "a measured one from the Crystallography Open Database"}, "ground_state": {"method": "r²SCAN+rVV10", "program": "our DFT code", "energy_above_hull_meV_per_atom": 408, "magnetic_order": "none"}, "notes_on_the_results": {"notes": ["What a shell has below the lowest energy that is counted, as in the 2s bands of N, O and F, is left out, so its count can be short. That limit may run through a band here, so the marks and centres of H 1s and N 2p may depend on it.", "The remaining notes are on the crystal's structure and ground state.", "Its volume ends 7% smaller than in the measured structure from which it began. The calculation leaves out thermal and zero-point expansion.", "In our tests on crystals of molecules, so narrow a gap in r²SCAN+rVV10 was typically 25 to 40% narrower than HSE06's, which may itself be too narrow."]}, "run_times": {"this_property": ["Our DFT code, r²SCAN+rVV10 single point with density of states (68 atoms, 45 k-points, 288-point k-mesh for the density of states): 2.7 min on 16 vCPUs (AMD EPYC)."]}}